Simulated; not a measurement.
{"material": "hydrogenated amorphous silicon, with 10% H", "defect": "electrons trapped by the film itself", "method": "These results are calculated by density functional theory, in the hybrid HSE06 unless a key names another functional. The film is modelled by 6 periodic cells, with no surface, which were chosen from 20 for a low energy, a wide gap and few dangling bonds. First learned NEP potentials quenched them from the melt at about 20 K/ps and a chosen density, with springs against gas molecules, and the learned PET-MAD-S 1.6 annealed those. r²SCAN then aged each by keeping whichever of over 100 local disturbances lowered it, and r²SCAN+rVV10 relaxed it to zero stress. Plain r²SCAN then relaxed its atoms once more. Each site is one cell, with the deepest trap that was found in it at each charge. A plane-wave PAW code relaxed each charge at fixed volume and spin, first in r²SCAN (500 eV) from distorted starts and from the neighbouring charges' structures, and then in HSE06 (450 eV) from the best of those, at Γ. Spin–orbit coupling and zero-point motion are left out. Charged cells have Kumagai and Oba's correction, and vertical levels that of Gake et al., both in our own code, with the film's dielectric constants from perturbation theory in r²SCAN, at Γ in one to three of its cells.", "known_error": "The cell's size and the search weren't tested for this film. In oxides and nitrides each moved a site's level in HSE06 by about 0.2 eV. Three of its six cells have a three-fold Si of their own, and HSE06 gaps about 0.35 eV narrower. A state with no unpaired electron may hold its pair away from any added defect.", "check_against_measurements": "Only one quantity was checked in this film. In HSE06, the U of the dangling bond that an H vacancy leaves was 0.15 eV, with a standard deviation of 0.24 over four sites, against about 0.3 from spin resonance.", "definitions": "A level is the Fermi level at which two relaxed charges are equal in energy, whatever barrier lies between them. A vertical level keeps the atoms of its first charge, and has no attraction between electron and hole. Each method's edges are its own highest filled and lowest empty levels of the same cell with nothing added. They can be tail states, and they and the film's own traps can lie on the miscoordinated atoms that a fast quench leaves. U is the level at which a charge gains an electron less that at which it loses one. A carrier counts as spread if under about half of it lies in a sphere of 15 atoms' volume. So small a cell can't hold a shallow, hydrogen-like state. A state with no unpaired electron is spin-restricted. Each method has its own state of each charge, which is the lowest that it found, except that one with a spread carrier has to be 0.7 eV lower to count. Charges that weren't tried can be lower, as the film itself can trap further carriers. A bond is any contact within 0.45 Å of the covalent radii's sum that no third atom bridges at over 80°. An atom's spin or share is that in its Voronoi cell.", "charges_tried": ["0", "−1"], "charges_left_out_as_too_large_for_the_cell": ["−2"], "site": "2 of 6", "the_host_cells_atoms_by_number_of_bonds_in_r2scan": {"H": {"1": 12}, "Si": {"4": 108}}, "structure_before_relaxing_made_from_the_r2scan_host": {"lattice_angstrom": [[13.572, 0.28, -0.126], [0.276, 13.263, -0.03], [-0.128, -0.032, 12.949]], "positions_angstrom": {"H1": [11.64, 12.25, 12.1], "H2": [11.4, 9.53, 2.4], "H3": [11.88, 3.35, 0.7], "H4": [11.34, 1.05, 0.19], "H5": [12.32, 9.52, 11.03], "H6": [9.45, 11.21, 11.63], "H7": [9.64, 12.77, -0.16], "H8": [11.96, 5.13, 12.61], "H9": [11.88, 5.89, 1.84], "H10": [1.2, 8.17, 11.28], "H11": [12.5, 7.93, 0.6], "H12": [12.25, 10.14, 0.12], "Si13": [7.62, 10.77, 1.34], "Si14": [1.18, 11.09, 5.65], "Si15": [9.28, 8.38, 11.72], "Si16": [6.06, 0.28, 12.4], "Si17": [3.31, 11.58, 9.46], "Si18": [6.36, 5.59, 10.45], "Si19": [-0.84, 11.26, 0.15], "Si20": [13.42, 12.73, 8.84], "Si21": [6.17, 3.42, 11.25], "Si22": [3.55, 8.13, 6.7], "Si23": [13.53, 3.16, 8.99], "Si24": [9.01, 2.97, 12.09], "Si25": [6.84, 10.78, 7.41], "Si26": [6.54, 0.76, 3.61], "Si27": [8.73, 8.7, 1.03], "Si28": [9.57, 3.83, 8.27], "Si29": [9.57, 8.93, 4.97], "Si30": [1.11, 10.61, 9.73], "Si31": [0.94, 10.8, 3.3], "Si32": [2.59, 0.47, 2.51], "Si33": [8.69, 7.71, 8.59], "Si34": [12.78, 12.33, 2.23], "Si35": [8.77, 12.8, 4.57], "Si36": [2.52, 4.09, 4.87], "Si37": [8.63, 11.31, 8.87], "Si38": [6.36, 6.62, 4.83], "Si39": [12.58, 2.44, 3.77], "Si40": [5.58, 7.16, 6.92], "Si41": [10.54, 12.89, 2.93], "Si42": [12.79, 7.16, 9.1], "Si43": [6.57, 8.65, 8.38], "Si44": [13.65, 0.07, 6.66], "Si45": [4.31, 14.51, -0.78], "Si46": [2.93, 11.34, 2.13], "Si47": [1.36, 1.55, 7.8], "Si48": [3.37, 2.33, 1.29], "Si49": [3.93, 3.93, 2.96], "Si50": [4.79, 5.73, 8.62], "Si51": [7.15, 1.16, 1.39], "Si52": [0.27, 4.97, 10.11], "Si53": [11.57, 2.64, 7.9], "Si54": [11.29, 0.86, 9.53], "Si55": [9.61, 1.22, 5.88], "Si56": [8.52, 6.52, 10.56], "Si57": [3.95, 2.96, 10.58], "Si58": [1.79, 0.21, 11.96], "Si59": [7.94, 10.65, 5.25], "Si60": [1.12, 11.29, 12.0], "Si61": [3.04, 2.6, 6.68], "Si62": [0.58, 7.5, 5.02], "Si63": [8.64, 6.7, 5.14], "Si64": [10.78, 2.36, 0.62], "Si65": [8.31, 10.46, 11.02], "Si66": [4.95, 8.57, 10.24], "Si67": [6.84, 7.26, 1.14], "Si68": [1.13, 8.51, 3.02], "Si69": [12.56, 6.13, 4.92], "Si70": [6.18, 2.18, 7.05], "Si71": [3.12, 5.78, 1.89], "Si72": [11.35, 9.01, 6.56], "Si73": [6.82, 2.75, 4.8], "Si74": [3.17, 7.6, 8.94], "Si75": [11.63, 6.71, 7.04], "Si76": [5.97, 4.59, 3.74], "Si77": [9.41, 5.96, 7.2], "Si78": [11.95, 1.46, 5.87], "Si79": [4.61, 11.76, 7.46], "Si80": [10.42, 1.97, 2.85], "Si81": [7.43, 5.11, 1.99], "Si82": [4.44, 11.06, 3.89], "Si83": [9.11, 3.03, 4.43], "Si84": [11.32, 8.63, 10.38], "Si85": [11.99, 4.53, 11.24], "Si86": [3.45, 10.38, 5.92], "Si87": [1.82, 7.99, 12.63], "Si88": [9.03, 12.71, 1.19], "Si89": [9.78, 4.56, 10.51], "Si90": [4.43, 0.68, 6.43], "Si91": [3.36, 7.62, 3.25], "Si92": [2.68, 6.52, 5.24], "Si93": [4.61, 13.36, 4.14], "Si94": [9.27, 5.19, 3.49], "Si95": [0.23, 1.53, 13.04], "Si96": [5.71, 8.06, 3.08], "Si97": [0.89, 8.46, 8.77], "Si98": [1.66, 0.22, 9.67], "Si99": [8.94, 0.3, 9.42], "Si100": [6.44, 11.22, 12.24], "Si101": [1.53, 3.51, 0.36], "Si102": [0.19, 0.78, 2.39], "Si103": [4.39, 10.55, 11.32], "Si104": [13.7, 9.46, 6.46], "Si105": [7.59, 1.45, 11.01], "Si106": [8.4, 1.84, 7.76], "Si107": [6.53, 10.23, 3.4], "Si108": [0.3, 7.33, 1.18], "Si109": [12.53, 2.25, 10.98], "Si110": [11.16, 6.38, 3.04], "Si111": [4.51, 3.43, 8.28], "Si112": [5.44, 7.02, 12.03], "Si113": [7.29, 3.37, 0.48], "Si114": [3.33, 6.24, 12.59], "Si115": [2.27, 4.52, 11.38], "Si116": [10.32, 8.57, 2.77], "Si117": [0.86, 5.15, 1.89], "Si118": [2.79, 10.1, 13.03], "Si119": [0.27, 4.17, 4.03], "Si120": [10.22, 9.56, 8.53]}}, "gap_in_hse06_ev": 1.76, "gap_in_r2scan_ev": 1.37, "levels": [{"charges": "0/−1", "above_valence_edge_in_hse06_ev": 1.6, "below_conduction_edge_in_hse06_ev": 0.16, "above_valence_edge_in_r2scan_ev": 1.3}], "vertical_levels": [{"from_charge": "−1", "to_charge": "0", "above_valence_edge_in_hse06_ev": 1.39, "below_conduction_edge_in_hse06_ev": 0.37}], "states_in_hse06": [{"charge": "0", "unpaired_electrons": 0, "lowest_of_the_charges_tried_at_fermi_levels": "below 1.60 eV", "unpaired_electrons_tried_in_either_method": [0], "starts": {"HSE06": 1, "r²SCAN": 2}, "largest_force_ev_per_angstrom": 0.008, "relaxed_positions_of_atoms_that_moved_over_0.15_angstrom": {"H12": [12.45, 10.08, 0.16]}}, {"charge": "−1", "unpaired_electrons": 1, "carriers": "bound", "lowest_of_the_charges_tried_at_fermi_levels": "above 1.60 eV", "correction_included_in_hse06_ev": 0.11, "atoms_with_most_spin": [{"atom": "Si74", "spin": 0.19, "bonds": "Si at 2.36, Si at 2.43, Si at 2.49, Si at 2.55 Å"}, {"atom": "Si97", "spin": 0.17, "bonds": "Si at 2.34, Si at 2.35, Si at 2.39, Si at 2.49 Å"}, {"atom": "Si50", "spin": 0.13, "bonds": "Si at 2.34, Si at 2.34, Si at 2.37, Si at 2.55 Å"}], "other_minima": [{"uncorrected_energy_over_this_in_hse06_ev": 0.18, "unpaired_electrons": 1}], "unpaired_electrons_tried_in_either_method": [1], "starts": {"HSE06": 6, "r²SCAN": 12}, "largest_force_ev_per_angstrom": 0.021, "relaxed_positions_of_atoms_that_moved_over_0.15_angstrom": {"H1": [11.61, 12.1, 12.12], "H12": [12.45, 10.08, 0.17], "Si22": [3.49, 8.04, 6.82], "Si74": [3.06, 7.42, 9.06]}}], "converged_relaxations_on_16_vcpus": {"HSE06": {"count": 7, "median_seconds": 116, "longest_seconds": 157}, "r²SCAN": {"count": 14, "median_seconds": 48, "longest_seconds": 63}}}